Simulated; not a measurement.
{"formula": "LiHfO(PO4)", "space_group": "C2/c", "property": "effective masses", "method": {"name": "r²SCAN without spin–orbit coupling or phonons, as the bare bands' conductivity masses, averaged over each edge's carriers at 300 K", "program": "The DFT code and BoltzTraP2 26.3.1", "known_error": "In our tests against HSE06 with spin–orbit coupling, r²SCAN's mean masses were 8% off for the electrons of 12 semiconductors and 13% off for the holes of nine, which were mostly too light."}, "notes": ["A carrier's mass is the harmonic mean over directions.", "The distance to the next band is the least at one k-point, among the states within 0.1 eV of the edge.", "Values are capped at 50 mₑ. A heavier mass is only rough, and the interpolation's noise can make it far too light.", "Coordinates of k are in the reciprocal axes of the conventional cell.", "The remaining notes are on the crystal's structure and ground state.", "The gap in r²SCAN is typically 20 to 30% too narrow, by our tests."], "caution": "Some of these results are doubtful; see the notes after them.", "values": {"electron_mass_mₑ": 1.6, "electron_masses_by_direction_mₑ": {"along b": 1.1, "at 19° from a": 1.5, "at 19° from the normal to the ab plane": 3.6}, "electron_density_of_states_mass_mₑ": 1.7, "effective_density_of_conduction_states_at_300_K_per_cm3": 5.6e+19, "conduction_bottom_at": "Γ", "distance_to_the_next_conduction_band_eV": 0.24, "hole_mass_mₑ": 0.83, "hole_masses_by_direction_mₑ": {"along c": 0.28, "normal to the bc plane": "over 50", "along b": "over 50"}, "hole_density_of_states_mass_mₑ": 8.8, "effective_density_of_valence_states_at_300_K_per_cm3": 6.6e+20, "valence_top_at": "near k = (0.59, 0.36, 0)", "distance_to_the_next_valence_band_eV": 0.12}, "structure": {"cell": {"a": 7.548, "b": 7.986, "c": 7.51, "beta": 118.8}, "sites": [["Li", "4e", 0, 0.3186, 0.25], ["Hf", "4a", 0, 0, 0], ["P", "4e", 0, 0.6392, 0.25], ["O", "4e", 0, 0.0879, 0.25], ["O", "8f", 0.018, 0.2511, 0.5917], ["O", "8f", 0.1813, 0.4811, 0.8527]], "relaxed_in": "r²SCAN", "starting_structure": "a calculated one from the Alexandria database"}, "ground_state": {"method": "r²SCAN", "program": "dft", "energy_above_hull_meV_per_atom": 38, "magnetic_order": "none"}, "notes_on_the_results": {"notes": ["The valence band comes within 0.02 eV of its top at a point near k = (0.5, 0, 0) too.", "Holes, whose edge lies at a point near k = (0.59, 0.36, 0): 0.28 mₑ along c, 56 normal to the bc plane and over 210 along b, with a harmonic mean of 0.83. Their band comes within 0.02 eV of that edge at a point near k = (0.5, 0, 0). Their density-of-states mass, with all bands and valleys, is 8.82 mₑ. At the edge's own wavevector, the next band lies 0.23 eV lower. Among the states within 0.1 eV of the edge, that vertical distance falls to about 0.12 eV.", "A check of the slopes at some points suggests that the interpolation makes the holes about 7% too light."]}, "run_times": {"this_property": ["r²SCAN single point with band energies, 5 runs (16 atoms, 45 k-points): from 12 s (bands at 78 k-points) to 24 s (bands at 320 k-points) on 16 vCPUs (Intel Xeon), summing to 90 s.", "r²SCAN single point with band energies (16 atoms, 45 k-points, bands at 1 k-point): 8 s on 4 vCPUs (Intel Xeon).", "BoltzTraP2, band interpolation and Boltzmann transport (16 atoms, 6 bands, 599 irreducible k-points): 8 s on 4 vCPUs (AMD EPYC).", "Together these used 25 vCPU-minutes."]}}